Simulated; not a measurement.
{"formula": "SrAgZnGe2", "space_group": "I-4m2", "property": "orbital make-up of the electronic states", "method": {"name": "r²SCAN, with Löwdin's projections of the states", "program": "our DFT code", "known_error": "In our tests on 61 crystals, our DFT code and VASP agreed within 0.05 eV on a centre and 1 point on a share nine times in ten, but another choice of orbitals often changes a share by 10 to 60% of itself, and typically moves a centre by 0.1 eV, or by 0.3 for an early metal's d and 0.7 for a metal's p."}, "notes": ["Our DFT code projects the states on free atoms' orbitals, made orthogonal by Löwdin's method, and our own script averages over energy, so counts and shares are approximate.", "A shell's centre is the mean energy of the middle 80% of its filled states, over all its element's atoms, and its marks are the means around their 10% and 90% points. Its count includes its share of the bonds, so a formally empty shell has one too.", "In our tests against measurement (in arXiv:1505.05245 and arXiv:2007.11150), r²SCAN put the d states of Zn and Cd 1.6 to 3.2 eV too high.", "Energies are from the Fermi level, and states are counted down to −12 eV, or −17 for Zn 3d, Ge 4s and Ge 4p. A shell may have gaps between its marks, so its centre is a mean and needn't be a level. Weight in a distant band can pull a mark far out, and the centre too.", "Densities of states are of both spins, and are converged to about 5%, except beside narrow peaks and in dips. Those at the Fermi level are averaged over about 0.1 eV, so beside a steep edge they take in its tail.", "The rest of the states lies in shells that aren't named, such as most elements' outer s, or in no orbital, as between the atoms. Most metals' empty p shells aren't projected on, so their neighbours' counts and shares take in part of that weight.", "The empty d shell of Sr is projected on for the shares, and not for the counts.", "The d shell of Sr is wide enough to take in part of the neighbours' states, so its weight at the Fermi level can be too high."], "structure": {"cell": {"a": 4.377, "c": 10.887}, "sites": [["Sr", "2a", 0, 0, 0], ["Ag", "2c", 0, 0.5, 0.25], ["Zn", "2d", 0, 0.5, 0.75], ["Ge", "4e", 0, 0, 0.3852]], "relaxed_in": "r²SCAN", "starting_structure": "a calculated one from the Open Quantum Materials Database"}, "values": {"filled_shells": {"Ag 4d": {"electrons_per_atom": 9.8, "centre_eV": -5.34, "lower_mark_eV": -6.0, "upper_mark_eV": -4.0}, "Zn 3d": {"electrons_per_atom": 10.0, "centre_eV": -7.66, "lower_mark_eV": -7.9, "upper_mark_eV": -7.4}, "Ge 4s": {"electrons_per_atom": 1.6, "centre_eV": -8.8, "lower_mark_eV": -10.6, "upper_mark_eV": -3.2}, "Ge 4p": {"electrons_per_atom": 3.6, "centre_eV": -2.89, "lower_mark_eV": -6.6, "upper_mark_eV": -0.8}}, "states_at_the_fermi_level_per_eV_per_atom": 0.21, "mean_states_per_eV_per_atom_in_ranges_from_the_fermi_level": {"−1.5 to 0 eV": 0.34, "−0.3 to 0 eV": 0.23, "0 to 0.3 eV": 0.21, "0 to 1.5 eV": 0.26}, "shares_at_the_fermi_level_percent": {"Ge 4p": 60, "Sr 4d": 18, "Ag 4d": 6, "Ge 4s": 5, "Zn 3d": 1, "the rest": 11}, "states_at_the_fermi_level_per_eV_per_atom_of_its_element": {"Sr 4d": 0.19, "Ag 4d": 0.065, "Zn 3d": 0.009, "Ge 4s": 0.026, "Ge 4p": 0.32}}, "ground_state": {"method": "r²SCAN", "program": "our DFT code", "energy_above_hull_meV_per_atom": 0, "magnetic_order": "none"}, "notes_on_the_results": {"notes": ["Within 1.5 eV of the Fermi level the density of states, per eV and atom and averaged over about 0.1 eV, is highest (0.59) at the lower end of that range. Within 1.5 eV of the Fermi level it is lowest (0.14) at +0.65 eV."]}, "run_times": {"this_property": ["Our DFT code, r²SCAN single point with density of states, 2 runs (5 atoms, 9×9×9 k-mesh, 16×16×16 k-mesh for the density of states): 62 to 63 s each on 4 vCPUs (AMD EPYC).", "Of these, the runs added for the analysis of the shells (methods run: r²SCAN) used 4.1 vCPU-minutes.", "Of these, the runs added for the analysis of the Fermi level (methods run: r²SCAN) used 4.2 vCPU-minutes.", "A calculation may also rest on runs that weren't added for it."]}}